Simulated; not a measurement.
{"formula": "SrNi2Ir", "space_group": "R-3m", "property": "Mössbauer parameters", "of": {"nucleus": "193Ir"}, "method": {"name": "r²SCAN", "program": "dft", "known_error": "These runs use the DFT code's usual PAW data, as the ground state did."}, "notes": ["The hyperfine field rests on the calculated magnetic order, leaves out its orbital and dipolar parts, which can be as large, and isn't given as a value. It has hardly been tested at this nucleus, and may be several times off.", "Spin–orbit coupling is left out, which can move the gradients at and beside Ir. In our tests it moved some heavy elements' by next to nothing, and Bi's in Bi₂Se₃ by over half.", "The gradients are those of the magnetic state, whose order, uneven filling of the orbitals or slight distortion can give a site a gradient or an asymmetry that the structure's symmetry forbids.", "The remaining notes are on the crystal's structure and ground state.", "The magnetic orders were compared without spin–orbit coupling, which is strong on Ir, and can change which is lowest."], "caution": "The crystal's structure or ground state is in some doubt; see the notes after the results.", "structure": {"cell": {"a": 4.166, "c": 15.464}, "sites": [["Sr", "3a", 0, 0, 0], ["Ni", "6c", 0, 0, 0.184], ["Ir", "3b", 0, 0, 0.5]], "relaxed_in": "r²SCAN", "starting_structure": "a calculated one from the Alexandria database"}, "values": {"sites": {"Ir": {"isomer_shift_mm_per_s": 1.78, "quadrupole_splitting_mm_per_s": 2.18, "Vzz_1e21_V_per_m2": 14.2, "asymmetry": 0, "Vzz_axis": "along c", "contact_hyperfine_field_T": null}}}, "ground_state": {"method": "r²SCAN", "program": "dft", "energy_above_hull_meV_per_atom": 23, "magnetic_order": "ferromagnetic", "kind_of_order_is_decided_in_this_method": false}, "notes_on_the_results": {"notes": ["The parameters are for atoms at rest. Velocities are for the γ ray of 73 keV. The splitting has the sign of eQVzz, for the ground level's tabulated quadrupole moment Q of +751 mb (Stone, IAEA, INDC(NDS)-0833, 2021).", "At Ir the calculation gives a contact hyperfine field of −15.0 T, counted as positive along the crystal's net spin moment.", "By Löwdin's projections in the DFT code, Ir's d orbitals hold 8.08 electrons, and dxy + dx²−y² − (dxz + dyz)/2 − dz² is −0.38, with z along the axis of Vzz. These counts move charge from anions to cations, so they compare only between sites with like neighbours, and to about 0.03 electron. A positive imbalance makes Vzz more positive, but uneven p orbitals, which aren't counted, often outweigh it.", "The isomer shift is against Ir metal, from the density at the nucleus by a straight line that is fitted to the measured shifts of 7 sites. So few sites make the known error itself unsure, and five of them are complex ions, which we calculated in salts of our own choice.", "The remaining notes are on the crystal's structure and ground state.", "The magnetic order is undecided, since the lowest states are too close to rank with confidence. DFT often gives a metal weak moments that the real one lacks, so this one's may not be real."]}, "run_times": {"this_property": ["r²SCAN single point with electric field gradients (4 atoms, 15,680 k-points, spin-polarised): 2.2 min on 16 vCPUs (Intel Xeon).", "r²SCAN single point with electric field gradients on a coarser k-mesh as a check (4 atoms, 5,600 k-points, spin-polarised): 87 s on 4 vCPUs (Intel Xeon).", "r²SCAN single point (4 atoms, 3,456 k-points, spin-polarised): 29 s on 16 vCPUs (AMD EPYC).", "Together these used 50 vCPU-minutes."]}}